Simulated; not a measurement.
{"formula": "La2ZnO4", "space_group": "Pnma", "property": "spin–orbit splittings at the band edges", "method": {"name": "r²SCAN with spin–orbit coupling", "program": "dft", "known_error": "In our tests on 11 semiconductors with no atom heavier than tellurium, r²SCAN's split-off energies were typically 5% under the measured ones (in Carrier and Wei, arXiv:cond-mat/0403409), while its gaps are usually too narrow, and its spin splittings have had only one test against measurement (Sakano et al., arXiv:1205.3005)."}, "notes": ["The bands, and so the gap, were made self-consistent with spin–orbit coupling, with no atom moved.", "The crystal has an inversion, which with time reversal keeps every level twofold, so no band's spins are split.", "Coordinates of k are in the reciprocal axes of the conventional cell.", "The remaining notes are on the crystal's structure and ground state.", "The gap in r²SCAN is typically 20 to 30% too narrow, by our tests."], "structure": {"cell": {"a": 11.388, "b": 3.835, "c": 11.046}, "sites": [["La", "4c", 0.0972, 0.25, 0.1935], ["La", "4c", 0.113, 0.25, 0.5932], ["Zn", "4c", 0.1897, 0.25, 0.8838], ["O", "4c", 0.0178, 0.25, 0.3933], ["O", "4c", 0.0341, 0.25, 0.8265], ["O", "4c", 0.2535, 0.25, 0.0368], ["O", "4c", 0.28, 0.25, 0.7403]], "relaxed_in": "r²SCAN", "starting_structure": "a calculated one from the Materials Project"}, "values": {"r²SCAN_gap_without_the_coupling_eV": 3.29, "r²SCAN_gap_with_the_coupling_eV": 3.28, "valence_top_at": "near k = (0, 0.26, 0)", "conduction_bottom_at": "Γ", "valence_spin_splitting_meV": 0, "valence_spin_splitting_coefficient_α_eV_Å": 0, "conduction_spin_splitting_meV": 0, "conduction_spin_splitting_coefficient_α_eV_Å": 0}, "ground_state": {"method": "r²SCAN", "program": "dft", "energy_above_hull_meV_per_atom": 37, "magnetic_order": "none"}, "notes_on_the_results": {"notes": ["Without the coupling, neither edge is a threefold level that lies clear of the other bands, so no split-off energy is given."]}, "run_times": {"this_property": ["r²SCAN+SOC single point with band energies (28 atoms, 20 k-points, with a search for the band edges over many further k-points): 22 min on 16 vCPUs (AMD EPYC)."]}}